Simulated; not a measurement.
{"formula": "Sr2NiMoO6", "space_group": "P2_1/c", "property": "effective masses", "method": {"name": "r²SCAN+U without spin–orbit coupling or phonons, as the bare bands' conductivity masses, averaged over each edge's carriers at 300 K", "program": "The DFT code and BoltzTraP2 26.3.1"}, "notes": ["A carrier's mass is the harmonic mean over directions.", "The distance to the next band is the least at one k-point, among the states within 0.1 eV of the edge.", "The moments are held in their order, which a real crystal may have lost at 300 K. Another order, even of nearly the same energy, can halve or double a heavy mass.", "These masses can depend strongly on the U, and with the same U two codes differed by a quarter in one of our tests. Real carriers in such a crystal may hop as small polarons, which are left out.", "The remaining notes are on the crystal's structure and ground state.", "In our tests on oxides of divalent Mn or Ni, the gap in r²SCAN with a U was mostly too narrow, by up to 1.8 eV.", "r²SCAN+U can choose the wrong magnetic order, or give one to a crystal that really has none."], "caution": "Some of these results are doubtful; see the notes after them.", "values": {"electron_mass_mₑ": 3.1, "electron_masses_by_direction_mₑ": {"along b": 3.0, "at 5° from the normal to the bc plane": 3.1, "at 5° from c": 3.3}, "electron_density_of_states_mass_mₑ": 6.2, "effective_density_of_conduction_states_at_300_K_per_cm3": 3.9e+20, "distance_to_the_next_conduction_band_of_its_spin_eV": 0.0, "hole_mass_mₑ": 3.9, "hole_masses_by_direction_mₑ": {"at 16° from the normal to the ab plane": 2.3, "along b": 5.7, "at 16° from a": 6.3}, "hole_density_of_states_mass_mₑ": 4.9, "effective_density_of_valence_states_at_300_K_per_cm3": 2.7e+20, "distance_to_the_next_valence_band_of_its_spin_eV": 0.0}, "structure": {"cell": {"a": 5.588, "b": 5.557, "c": 9.639, "beta": 125.39}, "sites": [["Sr", "4e", 0.2515, 0.0105, 0.7495], ["Ni", "2a", 0, 0, 0], ["Mo", "2d", 0.5, 0, 0.5], ["O", "4e", 0.2125, 0.0032, 0.2589], ["O", "4e", 0.2683, 0.7265, 0.024], ["O", "4e", 0.299, 0.2426, 0.024]], "relaxed_in": "r²SCAN+U (U = 2.4 eV on Ni and 2.7 eV on Mo)", "starting_structure": "a calculated one from the Alexandria database"}, "ground_state": {"method": "r²SCAN+U", "program": "dft", "energy_above_hull_meV_per_atom": 0, "magnetic_order": "antiferromagnetic"}, "notes_on_the_results": {"notes": ["The magnetic cell is twice as large as the crystal's primitive cell. That folds the bands, so the next band can be the same one, brought from another wavevector."], "on_the_method": {"known_error": "We have no test on magnets or on bands as narrow as its electrons' and holes', whose masses depend strongly on the functional and the U, and whose real carriers often hop as small polarons."}}, "run_times": {"this_property": ["r²SCAN+U single point with band energies, 10 runs (40 atoms, 80 k-points, spin-polarised): from 64 s (bands at 39 k-points) to 2.6 min (bands at 160 k-points) on 16 vCPUs (AMD EPYC), summing to 21 min.", "BoltzTraP2, band interpolation and Boltzmann transport (40 atoms, 46 bands, 622 irreducible k-points): 46 s on 4 vCPUs (AMD EPYC).", "Together these used 5.6 vCPU-hours."]}}